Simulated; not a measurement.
{"formula": "MgFeSn2O6", "space_group": "P1", "property": "surface energy and band edges", "of": {"face": "(0 0 1)", "terminations": ["Fe, with 3 O at 0.82 Å beneath it as cut", "Mg, with 3 O at 0.89 Å beneath it as cut"]}, "method": {"name": "r²SCAN+U (U = 2.5 eV on Fe) on a slab, with HSE06 for the band edges that are marked so", "program": "dft", "known_error": "We haven't tested such a face's values against measurement."}, "notes": ["Those differ slightly, which adds to the error of any difference between the runs, and can by itself fail a check.", "The slab was started in the crystal's magnetic order, and no other was tried at the face.", "The moments are sizes, for each element's outermost atoms, however deep those lie. Each is within a sphere whose radius is about 0.4 of its atom's shortest bond, so a change in that bond at the face changes the value by that alone.", "The cut breaks 12.3 Fe–O (2.21 to 2.31 Å) and 12.3 Mg–O (2.15 to 2.25 Å) bonds per nm², for the two new faces together.", "The slab's two sides differ, so its energy and stress are their means, and any pair of numbers is in the order of the terminations.", "The slab is bare and stoichiometric. A learned potential (PET-OMat) chose its cut and starting positions, from which r²SCAN+U relaxed it, with its middle held. A reconstruction may have been missed.", "The values leave out spin–orbit coupling.", "The remaining notes are on the crystal's structure and ground state.", "In our tests on oxides, the gap in r²SCAN with a U missed measured ones by 0.5 eV on average, and was about as often too wide as too narrow.", "r²SCAN+U can choose the wrong magnetic order, or give one to a crystal that really has none.", "With a U, an order of the d orbitals can distort a crystal far more than it really does."], "caution": "Some of these results are doubtful; see the notes after them.", "structure": {"cell": {"a": 5.282, "b": 5.307, "c": 5.604, "alpha": 91.1, "beta": 117.22, "gamma": 119.67}, "sites": [["Mg", "1a", 0, 0, 0], ["Fe", "1a", 0.4304, 0.7117, 0.1499], ["Sn", "1a", 0.0122, 0.502, 0.5197], ["Sn", "1a", 0.4173, 0.2048, 0.6265], ["O", "1a", 0.203, 0.794, 0.3222], ["O", "1a", 0.2095, 0.9077, 0.8096], ["O", "1a", 0.509, 0.5988, 0.818], ["O", "1a", 0.5222, 0.3908, 0.3256], ["O", "1a", 0.8978, 0.294, 0.8095], ["O", "1a", 0.9319, 0.1187, 0.3252]], "relaxed_in": "r²SCAN+U (U = 2.5 eV on Fe)", "starting_structure": "a calculated one, made by putting other elements into a structure from the Materials Project or the Crystallography Open Database and relaxing it with the learned potential PET-OMat", "slab": {"atoms": 60, "thickness_A": 28.4, "surface_cell": {"a": 5.28, "b": 5.31, "gamma": 119.7}}}, "values": {"mean_surface_energy_J_per_m2": 0.81, "ionisation_energy_eV": null, "electron_affinity_eV": null, "mean_tensile_surface_stress_averaged_over_directions_N_per_m": -2.2, "outer_atoms_move_out_from_slab_middle_A": [{"Fe": -0.52}, {"Mg": -0.6}], "moment_within_spheres_of_topmost_atoms_μB": [{"Fe": 3.31}, {"Fe": 3.43}], "their_moment_within_spheres_in_the_crystal_μB": [{"Fe": 3.42}, {"Fe": 3.42}]}, "ground_state": {"method": "r²SCAN+U", "program": "dft", "energy_above_hull_meV_per_atom": 19, "magnetic_order": "antiferromagnetic"}, "notes_on_the_results": {"notes": ["Once relaxed, the slab seems to have an electric field inside, which tilts its levels from one face to the other. So its levels are unreliable, and aren't given as values.", "In the slab's middle, the orbitals that have a U started from the crystal's own filling. Near its faces they went on from a thinner slab's, which had started from that too. The free atoms were slightly shaken. Some or all of the outer Fe ions ended in another filling than the crystal's. The outer ions' other fillings weren't searched, and one may lie lower.", "The remaining notes are on the crystal's structure and ground state.", "The crystal's relaxation began in space group R3 with 10 atoms in the primitive cell, and didn't keep that symmetry.", "The lowest calculated mixture of competing phases rests on the fitted energy of Fe, with which that metal's compounds are usually off by 0.1 eV for each of its atoms, and seldom by over 0.3. Alloys and other metal-rich compounds of Fe are left out in r²SCAN+U, and one of them might lower the mixture."]}, "run_times": {"this_property": ["The learned potential PET-OMat, first guess at the structure, which DFT may not use (20 atoms): 10 s on 4 vCPUs (AMD EPYC).", "The learned potential PET-OMat, screening and relaxations of candidate slabs, 5 runs: from 64 s (at most 96 atoms, 1 face) to 4.0 min (at most 96 atoms, 13 faces) on 16 vCPUs (Intel Xeon), summing to 9.8 min.", "r²SCAN+U single point, 16 runs (spin-polarised): from 13 s (20 atoms, 48 k-points) to 24 min (60 atoms, 121 k-points, cell with vacuum) on 16 vCPUs (AMD EPYC), summing to 65 min.", "r²SCAN+U relaxation in a fixed cell, 7 runs (spin-polarised): from 28 s (20 atoms, 48 k-points, 5 steps) to 11 min (120 atoms, 8 k-points, cell with vacuum, 6 steps) on 16 vCPUs (AMD EPYC), summing to 29 min.", "r²SCAN+U single point with band energies, 3 runs (spin-polarised): from 8 s (20 atoms, 32 k-points, bands at 1 k-point) to 9.0 min (120 atoms, 8 k-points, bands at 22 k-points, cell with vacuum) on 16 vCPUs (AMD EPYC), summing to 14 min.", "HSE06 single point with band energies (20 atoms, 32 k-points, bands at 1 k-point, spin-polarised): 2.0 min on 16 vCPUs (Intel Xeon).", "PBEsol+U single point, 2 runs (20 atoms, 12 k-points, spin-polarised): 14 s each on 4 vCPUs (Intel Xeon).", "PBEsol+U search for the lowest filling of the orbitals (20 atoms, 12 k-points, spin-polarised, light settings): 59 s on 4 vCPUs (Intel Xeon Platinum 8259CL).", "HSE06 single point with band energies (20 atoms, 32 k-points, bands at 1 k-point, spin-polarised): 6.1 min on 16 vCPUs (AMD EPYC).", "HSE06 single point (40 atoms, 16 k-points, spin-polarised, cell with vacuum): 77 min on 16 vCPUs (AMD EPYC).", "HSE06 single point (80 atoms, 3 k-points, spin-polarised, cell with vacuum): 4.6 h on 32 vCPUs (AMD EPYC).", "HSE06 single point, with its SCF unconverged (80 atoms, 3 k-points, spin-polarised, cell with vacuum): 11 min on 32 vCPUs (AMD EPYC).", "r²SCAN+U single point, with its SCF unconverged (120 atoms, 8 k-points, spin-polarised, cell with vacuum): 31 min on 32 vCPUs (AMD EPYC).", "r²SCAN+U single point (120 atoms, 8 k-points, spin-polarised, cell with vacuum): 53 min on 32 vCPUs (AMD EPYC).", "Together these used 251 vCPU-hours.", "These runs were for 4 cuts of its faces together."]}}